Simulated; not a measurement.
{"formula": "CaFeSi", "space_group": "P4/nmm", "property": "magnetic ground state among collinear orders", "method": {"name": "r²SCAN", "program": "dft", "known_error": "On metals of V to Ni other than oxides and halides in our tests, it told rightly whether a magnet has a net moment or is an antiferromagnet in 82 of 96, made strong magnets' net moments 14% too large on average, and gave moments to 13 of 22 that have no magnetic order. Its competing phases and elements may have used any of our builds. Put on one zero, their energies agreed within 0.13 meV per atom in nine of ten, but about one magnetic run in fifty ended in another state."}, "notes": ["The moments are spins alone, and a site's is that within a sphere whose radius is about 0.4 of its atom's shortest bond.", "r²SCAN puts the magnetic metals Cr, Fe and Co too low in energy beside many of their compounds, so one that has been made can seem unstable, most of all where that element is among its competing phases.", "Plain r²SCAN's moments in the antiferromagnetic metals that we tested were about right where the measured ones are large, but 1 to 2 μB too high where those are about 2 μB or less. Plain r²SCAN also gives moments, small or large, to many metals that have no magnetic order."], "caution": "Some of these results are doubtful; see the notes after them.", "structure": {"origin_choice": 2, "cell": {"a": 4.133, "c": 6.747}, "sites": [["Ca", "2c", 0.25, 0.25, 0.3273], ["Fe", "2a", 0.75, 0.25, 0], ["Si", "2c", 0.25, 0.25, 0.8124]], "relaxed_in": "r²SCAN", "starting_structure": "a calculated one, made by putting other elements into a structure from the Materials Project or the Crystallography Open Database and relaxing it with the learned potential PET-OMat"}, "values": {"magnetic_order": "antiferromagnetic", "kind_of_order_is_decided_in_this_method": true, "net_moment_μB_per_formula_unit": 0.0, "site_moments_μB": {"Fe": [2.56, -2.56]}, "list_of_orders": [{"order": "the ground state's order (spins opposed in half of the Fe–Fe pairs at 2.92 Å, all at 4.13 Å and all at 6.75 Å)", "energy_meV_per_magnetic_atom": -264}, {"order": "spins opposed in half of the Fe–Fe pairs at 2.92 Å, all at 4.13 Å and none at 6.75 Å", "energy_meV_per_magnetic_atom": -258}, {"order": "spins opposed in all of the Fe–Fe pairs at 2.92 Å, none at 4.13 Å and all at 6.75 Å", "energy_meV_per_magnetic_atom": -122}, {"order": "spins opposed in all of the Fe–Fe pairs at 2.92 Å, none at 4.13 Å and none at 6.75 Å", "energy_meV_per_magnetic_atom": -117}, {"order": "parallel spins", "energy_meV_per_magnetic_atom": 0}]}, "ground_state": {"method": "r²SCAN", "program": "dft", "energy_above_hull_meV_per_atom": 50}, "notes_on_the_results": {"notes": ["By their coarse meshes of k-points, the list's energies can be several meV off.", "Spins are opposed in half of the Fe–Fe pairs at 2.92 Å and in all at 4.13 Å. The spins form alternating (111) layers, 2.7 Å apart.", "This is the lowest state found from 25 collinear starts. The list's distances and energies, per Fe, are from rougher runs with fewer k-points, on one structure close to the final one. With the two compared states relaxed and with the full k-points, this state lies 152 meV per Fe below parallel spins. The list leaves out further states, from −103 up.", "Parallel spins gain 158 meV per Fe over the state without moments, to which they first led, when they are relaxed from the opposed order's symmetrised structure and larger moments. That shifts atoms by up to 0.20 Å, and the gain includes any tilts or other moves that come with it. The comparison of the orders is with that state.", "In its magnetic order, a distortion strains the crystal by up to 1.4%, which is averaged out in the structure that is given."]}}